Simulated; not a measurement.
{"property": "binding energies and charge levels of a defect pair", "host": "rutile SnO₂", "formula": "SnO2", "space_group": "P4_2/mnm", "defect": "In on a site of Sn next to Sb on a site of Sn", "symbol": "In_Sn–Sb_Sn", "method": "The defects' values and the gaps are calculated by DFT, and not measured. The main ones are the hybrid HSE06's, with PBE0's and r²SCAN's beside them where those were obtained. The program is the DFT code, a plane-wave PAW code, at 420 eV, with one mean-value k-point in each supercell. In every functional the cell is held at r²SCAN's lattice, and the host's sites and the distances between them are r²SCAN's. At each charge r²SCAN relaxed many starts in the small cell (sites, bonds made or broken, spins and random moves), and the best of those in the main cell. HSE06 then relaxed the best few at the charges that might be stable, with further starts where a carrier might settle on one atom. PBE0, whose gap is wider, relaxed HSE06's lowest states again. Charged cells have Kumagai and Oba's correction (Phys. Rev. B 89, 195205), by our own code, with the static permittivity. Band edges are the perfect crystal's in the same functional, a hybrid's from a coarse mesh plus r²SCAN's change to a fine one, and they aren't shifted to the measured gap. As a check of the size, r²SCAN's lowest structures were relaxed again in the large cell. There is no spin–orbit coupling, dispersion term or vibrational energy. Each run's spin is collinear and fixed. Open shells with no net spin were tried only on dangling bonds in a covalent crystal, or where some moments had turned over by themselves. Holes on separate anions were mostly tried only with parallel spins, so their net spin is undecided.", "known_error": "Against 60 measured levels of pairs, most of them in Si and none a deep one in an oxide, this method's HSE06 missed by 0.09 eV on average and by at most 0.42, so close levels or spins may be in the wrong order, and 14 of the 60 came out metastable or at or beyond a band's edge. Against 18 measured binding energies HSE06 missed by 0.21 eV on average and by at most 0.74, nearly always binding too strongly. Other functionals' values weren't checked against measurements. Levels in wide-gap oxides and nitrides are probably less sure, since they move with the share of exact exchange. The large cell moved about 95% of r²SCAN's levels and bindings by 0.09 eV or less, though it tends to move a layered host's further. Searching 61 defects again, with three times the random moves, found a lower state in HSE06 for 5 of them, by 0.2 to 0.5 eV, and at 7 of 183 stable charges.", "definitions": "The two parts are nearest neighbours of their kinds of site, and an interstitial lies beside its partner or on an atom beside it. A binding energy is the separate parts' energy less the pair's, so it's positive where they attract. At a fixed charge the parts share it in the cheapest way that their counted states allow, which may leave a hole (h⁺) or an electron (e⁻) to the crystal. At a given Fermi level each has its own stable charge, and electrons come and go at that level. A neutral defect is the lowest of its neutral state and its charged ones with their carriers given to the crystal, at the band's edge or self-trapped. Each charge has the lowest sites, shape and spin that were found for it, so a level may join states on unlike sites. Levels are thermodynamic. Stable charges, structures and unlabelled values are HSE06's. A level at or just beyond an edge is of a localised state, and may lie inside the real gap, above all where HSE06's is too narrow. Another functional's values are for the same charges, from its own valence band, and may lie outside its own gap. They're left out where no such state was obtained in it, or its lowest isn't counted. A state isn't counted if a carrier has over 30% of its weight spread on the far half of the atoms, so shallow, hydrogen-like levels are missing, and such a donor or acceptor shows as charged across the gap. Nor is one in which the host breaks down at an extreme charge, by joining its anions with more holes than the parts bring or by further atoms leaving their sites, though most that have a milder charge's shape do count, as do most pairs with v_O at +2. Such states weren't searched in full. A state's energy is its cell's less the perfect cell's, with its electrons exchanged at the valence band's top and no reservoir for its atoms. Its nearest atoms are in Å from its middle. An atom's moment is the spin in its share of the cell, which can be a neighbour's dangling bond's. A small v is a vacancy.", "notes_with_values_in_HSE06_unless_they_name_another_method": [], "band_gap_eV": {"HSE06": 2.84, "PBE0": 3.55, "r2SCAN": 1.77}, "binding_energies": {"at_fixed_charge": [{"reaction": "In_Sn(0) + Sb_Sn(+1) → In_Sn–Sb_Sn(+1)", "binding_eV": {"HSE06": 0.26, "PBE0": 0.26}}, {"reaction": "In_Sn(-1) + Sb_Sn(+1) → In_Sn–Sb_Sn(0)", "binding_eV": {"HSE06": 0.53, "PBE0": 0.53, "r2SCAN": 0.53, "r2SCAN_in_the_large_cell": 0.52}}], "by_fermi_level_in_HSE06": [{"fermi_level": "the valence band's top", "reaction": "In_Sn(+1) + Sb_Sn(+1) + e⁻ → In_Sn–Sb_Sn(+1)", "binding_eV": {"HSE06": -0.01}}, {"fermi_level": "mid-gap", "reaction": "In_Sn(-1) + Sb_Sn(+1) → In_Sn–Sb_Sn(0)", "binding_eV": {"HSE06": 0.53}}, {"fermi_level": "the conduction band's bottom", "reaction": "In_Sn(-1) + Sb_Sn(+1) → In_Sn–Sb_Sn(0)", "binding_eV": {"HSE06": 0.53}}], "between_neutral_defects_in_HSE06": {"binding_eV": {"HSE06": 2.84}, "with_their_carriers_in_the_crystal": ["Sb_Sn(+1)"]}, "further_apart_in_r2SCAN": {"charge": 0, "about": "Some pairings beyond nearest neighbours, on the nearest pair's kinds of site, each relaxed once at its spin, with no search. A negative energy means that it's bound more strongly.", "pairings": [{"sites_apart_Å": 4.76, "energy_above_the_nearest_pair_eV": {"r2SCAN": 0.24}}, {"sites_apart_Å": 4.76, "energy_above_the_nearest_pair_eV": {"r2SCAN": 0.25}}]}}, "stable_charges_in_HSE06": [1, 0], "charge_transition_levels": [{"transition": "(+1/0)", "above_valence_band_eV": {"HSE06": 0.26, "PBE0": 0.65}, "below_conduction_band_in_HSE06_eV": 2.58}], "parts_alone": {"In_Sn": {"stable_charges_in_HSE06": [1, 0, -1], "charge_transition_levels": [{"transition": "(+1/0)", "above_valence_band_eV": {"HSE06": 0.27, "PBE0": 0.66}, "below_conduction_band_in_HSE06_eV": 2.57}, {"transition": "(0/-1)", "above_valence_band_eV": {"HSE06": 0.53, "PBE0": 0.92}, "below_conduction_band_in_HSE06_eV": 2.31}]}, "Sb_Sn": {"stable_charges_in_HSE06": [1], "charge_transition_levels": []}}, "states": [{"method": "HSE06", "charge": 2, "stable_for_fermi_levels_eV": null, "net_spin_μB": 2, "structure": "One In lies on a 6-fold site of Sn, with 6 O at 2.08 to 2.25 Å. One Sb lies on a 6-fold site of Sn, with 6 O at 1.97 to 2.01 Å. Those two atoms are 3.11 Å apart. Its largest moments, in μB, are 0.88 on O and 0.88 on O.", "energy_eV": {"HSE06": -32.546}, "of_which_Kumagai_Oba_correction_eV": 0.571}, {"method": "HSE06", "charge": 1, "stable_for_fermi_levels_eV": [0.0, 0.26], "net_spin_μB": 1, "structure": "One In lies on a 6-fold site of Sn, with 6 O at 2.10 to 2.28 Å. One Sb lies on a 6-fold site of Sn, with 6 O at 1.96 to 2.01 Å. Those two atoms are 3.16 Å apart. Its largest moments, in μB, are 0.90 on O.", "energy_eV": {"HSE06": -32.802}, "of_which_Kumagai_Oba_correction_eV": 0.133, "nearest_atoms": ["In -0.05 0.05 -1.58", "Sb 0.05 -0.05 1.58", "O 0.96 -0.95 0.10", "O -0.91 0.90 0.15", "O 0.95 -0.95 3.12", "O -0.86 0.86 3.12", "O 1.46 1.38 1.58", "O -1.37 -1.47 1.58", "O 1.54 1.43 -1.64", "O -1.41 -1.55 -1.64", "O -0.90 0.90 -3.31", "O 1.00 -1.00 -3.31"], "next_state_found": {"method": "HSE06", "higher_by_eV": {"HSE06": 0.16}, "net_spin_μB": 1, "structure": "One In lies on a 6-fold site of Sn, with 6 O at 2.04 to 2.24 Å. One Sb lies on a 6-fold site of Sn, with 6 O at 1.96 to 2.03 Å. Those two atoms are 3.21 Å apart. Its largest moments, in μB, are 0.89 on O."}}, {"method": "HSE06", "charge": 0, "stable_for_fermi_levels_eV": [0.26, 2.84], "net_spin_μB": 0, "structure": "One In lies on a 6-fold site of Sn, with 6 O at 2.12 to 2.19 Å. One Sb lies on a 6-fold site of Sn, with 6 O at 1.96 to 2.01 Å. Those two atoms are 3.21 Å apart.", "energy_eV": {"HSE06": -32.544}, "of_which_Kumagai_Oba_correction_eV": 0, "nearest_atoms": ["In 0.00 0.00 -1.61", "Sb 0.00 0.00 1.61", "O 0.92 -0.92 0.15", "O -0.92 0.92 0.15", "O -0.90 0.90 3.15", "O 0.90 -0.90 3.15", "O 1.42 1.42 1.62", "O -1.42 -1.42 1.62", "O -1.50 -1.50 -1.59", "O 1.50 1.50 -1.59", "O 0.94 -0.95 -3.27", "O -0.94 0.95 -3.27"], "next_state_found": {"method": "HSE06", "higher_by_eV": {"HSE06": 0.13}, "net_spin_μB": 0, "structure": "One Sb lies on a 6-fold site of Sn, with 6 O at 1.95 to 2.01 Å. One In lies on a 6-fold site of Sn, with 6 O at 2.12 to 2.20 Å. Those two atoms are 3.74 Å apart."}}], "search": {"charges_tried": [-2, -1, 0, 1, 2], "r2SCAN_relaxations_in_the_small_cell": 234, "r2SCAN_relaxations_in_the_main_cell": 8, "HSE06_relaxations": 10}, "host_crystal": {"lattice": "relaxed in r²SCAN", "primitive_cell_Å": ["0.0000 0.0000 3.2003", "4.7600 0.0000 0.0000", "0.0000 4.7600 0.0000"], "atoms_Å": ["Sn 0.0000 0.0000 0.0000", "Sn 2.3800 2.3800 1.6002", "O 1.4560 1.4560 0.0000", "O 3.3040 3.3040 0.0000", "O 0.9240 3.8361 1.6002", "O 3.8361 0.9240 1.6002"], "static_permittivity_in_r2SCAN_xx_yy_zz": [11.9, 11.9, 9.6], "supercells": {"small": {"atoms": 72, "nearest_image_Å": 9.6}, "main": {"atoms": 120, "nearest_image_Å": 12.4, "matrix": [[-2, 2, -1], [2, -1, -2], [-2, -2, 1]], "k_point": [0.188, -0.23, 0.25]}, "large": {"atoms": 288, "nearest_image_Å": 16.5}}}, "run_times": ["search of many r²SCAN relaxations, four at a time, in the small cell, 8 runs (72 atoms): 514 to 1,164 s each on 16 vCPUs (AMD EPYC).", "r²SCAN relaxation, in the main cell, 11 runs: 39 to 187 s each on 8 vCPUs (AMD EPYC).", "HSE06 band edges, in the primitive cell (6 atoms): 9 s on 32 vCPUs (AMD EPYC).", "r²SCAN band edges, in the primitive cell, 2 runs (6 atoms): 8 s each on 32 vCPUs (AMD EPYC).", "HSE06 relaxation, in the main cell, 11 runs: 6 to 22 s each on one H100.", "r²SCAN relaxation, in the large cell, 2 runs: 4 to 6 s each on one H100.", "PBE0 relaxation, in the main cell, 3 runs: 5 to 8 s each on one H100.", "PBE0 band edges, in the primitive cell (6 atoms): 8 s on 32 vCPUs (AMD EPYC)."]}